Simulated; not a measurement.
{"material": "amorphous Ge₂₀Te₈₀", "family": "infrared chalcogenide glasses", "design": {"base": "Te", "second": "Ge", "second_percent": 20, "third": null, "third_percent": 0, "fourth": null, "fourth_percent": 0}, "nominal_atomic_percent": {"Ge": 20.0, "Te": 80.0}, "method": "One cell of this glass, which learned potentials quenched from the melt and DFT then relaxed. One cell's values scatter about the glass's. The melts were cooled under a load, which was chosen to bring six trial glasses near their measured densities. So fast a quench leaves more disorder than a real glass has, and the composition may really crystallise or unmix. VASP then calculated the cells in r²SCAN+rVV10 at one k-point, without spin. A cell counts as relaxed if no force is over 0.15 eV/Å. A learned potential proposes how the ions follow a strain or a field, and directions in which it slides are pinned. That can leave one cell's modulus a fifth too high. The moduli are Voigt's averages, an upper bound. Neighbours are counted within 0.4 Å of the sum of their covalent radii but not across four-membered rings, and their means are over the atoms. The mean bond length averages each kind of bond's median. The formation energy is from the elements' crystals and molecules, whose runs had their own cutoff and k-meshes, with no correction. The electrons' responses are plain r²SCAN's. The spectrum is of independent electrons on a finer mesh, with the empty bands raised by HSE06's shift. Tauc's line is fitted where α is 100,000 to 400,000 per cm. The index is at 1550 nm, from that spectrum alone. The index leaves out the defects' absorption, below the Tauc gap or under 0.25 eV in r²SCAN. A nearly gapless cell's index can be a fifth from the others'.", "check_against_measurements": {"summary": "Against measurements on chalcogenide films and glasses, this method's mean error, and its root-mean-square error in a change, were: density 3% low and 4% (32 cases, and 1 with no value); Young's modulus 14% low and 20% (32 cases); index 7% high and 11% (18 cases); dielectric constant κ 4% high and 24% (8 cases, and 2 with no value); Tauc gap 22% low and 29% (27 cases). Over amorphous materials of all sorts, they were 1% high and 2% for 50 bond lengths, and 1% high and 13% for 53 coordination numbers. Between like materials the Tauc gap did no better than predicting no change. There were too few cases to judge dielectric constant κ. No formation energy or thermal conductivity was compared.", "properties": {"density": {"bar": "met", "least_change_taken_as_resolved": "10%"}, "Young's modulus": {"bar": "missed, with an error in a change of 20%, against a bar of 13% and 44% for predicting no change", "least_change_taken_as_resolved": "22%"}, "refractive index": {"bar": "missed, with an error in a change of 11%, against a bar of 3.5% and 22% for predicting no change", "least_change_taken_as_resolved": "13%"}, "mean bond length": {"bar": "missed, with an error in a change of 2.7% among films, against a bar of 2% and 22% for predicting no change", "least_change_taken_as_resolved": "4%"}, "mean coordination number": {"bar": "missed, with an error in a change of 13% (15% among films), against a bar of 10% and 69% for predicting no change", "least_change_taken_as_resolved": "17%"}}, "failed": {"Tauc gap, between like materials": "an error in a change of 29%, against a bar of 9% and 24% for predicting no change"}}, "atoms_in_the_cell": {"Ge": 20, "Te": 80}, "density_g_per_cm3": 5.411, "youngs_modulus_gpa": 17.087, "mean_coordination": 2.44, "mean_bond_length_angstrom": 2.705, "formation_energy_ev_per_atom": 0.072, "refractive_index": 4.026, "tauc_gap_ev": 0.746, "bulk_modulus_gpa": 15.472, "shear_modulus_gpa": 6.492, "hse06_gap_between_levels_at_gamma_ev": 0.465, "failures": ["It gave no response to a field. Its gap in r²SCAN is under 0.25 eV, which is too narrow for a finite field."], "structure_from_the_learned_potential": {"cubic_cell_side_angstrom": 15.087, "positions_angstrom": {"Ge": [[4.822, 2.97, 11.028], [11.703, 8.754, 14.504], [13.957, 1.837, 6.363], [14.395, 2.947, 13.154], [5.59, 14.538, 3.235], [1.374, 14.555, 12.947], [12.474, 1.162, 1.812], [6.135, 3.339, 2.502], [2.597, 6.312, 9.873], [5.979, 3.712, 7.44], [11.251, 4.594, 5.694], [11.328, 0.084, 13.017], [7.473, 4.049, 4.526], [4.577, 9.559, 11.264], [6.323, 6.261, 11.323], [14.173, 11.495, 6.86], [14.378, 6.549, 13.18], [9.201, 15.074, 1.521], [7.97, 9.412, 13.078], [14.797, 5.808, 6.989]], "Te": [[4.556, 10.939, 3.582], [11.182, 10.371, 2.568], [11.348, 2.538, 9.629], [0.531, 1.303, 4.425], [13.18, 8.719, 12.373], [9.597, 7.635, 6.086], [4.005, 11.48, 8.903], [7.51, 3.518, 13.739], [13.42, 5.732, 4.79], [13.835, 7.734, 8.475], [1.737, 7.281, 13.966], [9.54, 7.206, 14.601], [12.618, 13.447, 11.413], [1.861, 9.75, 8.417], [10.854, 11.309, 11.731], [3.309, 1.401, 9.58], [4.507, 0.929, 5.042], [10.255, 6.087, 12.081], [8.106, 12.941, 7.841], [8.919, 14.276, 13.549], [4.325, 13.569, 6.623], [6.631, 0.965, 1.343], [3.673, 13.124, 2.156], [14.659, 4.94, 11.214], [13.888, 14.992, 8.085], [1.661, 0.475, 0.272], [5.993, 14.506, 8.726], [1.763, 8.524, 11.332], [1.358, 8.017, 4.213], [0.985, 12.528, 5.373], [9.848, 9.682, 8.061], [6.74, 11.498, 11.507], [5.438, 1.525, 13.104], [5.259, 9.392, 1.328], [12.0, 12.968, 6.755], [2.549, 11.108, 14.49], [14.844, 3.512, 8.162], [11.047, 11.262, 14.642], [11.125, 2.636, 12.386], [3.674, 14.374, 11.77], [7.476, 10.983, 0.468], [0.751, 9.373, 0.682], [0.348, 12.164, 13.038], [10.294, 11.004, 5.539], [3.555, 3.087, 2.971], [3.618, 7.13, 2.846], [12.91, 7.739, 1.518], [2.578, 5.04, 1.218], [5.075, 7.608, 9.296], [2.158, 6.389, 6.33], [14.813, 10.904, 3.226], [10.133, 5.528, 7.853], [3.403, 3.405, 7.522], [1.998, 2.873, 13.998], [13.201, 5.309, 0.042], [13.611, 9.072, 6.007], [1.562, 14.531, 7.444], [14.89, 11.394, 9.354], [3.67, 5.066, 12.048], [13.388, 0.256, 14.639], [14.21, 12.946, 1.41], [14.884, 0.902, 11.413], [9.23, 14.911, 4.279], [6.545, 5.135, 0.649], [7.989, 0.574, 11.225], [9.642, 5.359, 3.738], [7.048, 3.791, 9.85], [5.597, 8.112, 13.393], [10.314, 2.403, 1.196], [8.897, 8.9, 2.28], [12.223, 14.016, 3.128], [6.95, 10.371, 8.245], [6.081, 5.782, 5.891], [9.88, 0.154, 9.223], [14.314, 2.833, 2.561], [11.433, 2.015, 5.804], [7.776, 2.131, 6.289], [7.391, 12.826, 3.986], [5.772, 12.619, 13.858], [8.643, 7.707, 10.593]]}}, "structure_relaxed_by_dft": {"cubic_cell_side_angstrom": 15.295, "positions_angstrom": {"Ge": [[4.979, 3.137, 11.106], [11.823, 8.601, 14.722], [14.121, 1.946, 6.47], [14.89, 2.699, 13.211], [5.477, 14.686, 3.111], [1.816, 14.548, 13.28], [12.457, 1.27, 1.798], [6.016, 3.548, 2.605], [2.007, 6.098, 10.364], [5.915, 3.689, 7.404], [11.504, 4.73, 5.753], [11.642, 0.134, 13.075], [7.569, 4.093, 4.516], [5.186, 9.882, 10.904], [6.473, 6.578, 11.123], [14.151, 11.709, 7.285], [14.471, 6.324, 13.565], [9.132, 0.047, 1.491], [8.282, 9.482, 12.908], [14.959, 6.045, 7.061]], "Te": [[4.732, 11.16, 3.253], [12.062, 10.085, 2.901], [11.519, 2.594, 9.517], [0.248, 1.175, 4.439], [13.419, 8.551, 12.679], [9.6, 7.666, 5.255], [3.365, 11.579, 10.176], [7.491, 3.862, 14.174], [13.725, 5.826, 4.788], [13.9, 7.845, 8.664], [1.538, 6.947, 14.463], [9.54, 7.179, 14.472], [12.9, 13.464, 11.786], [1.505, 9.697, 9.118], [11.054, 11.401, 12.247], [3.425, 1.58, 9.694], [3.876, 0.192, 5.057], [10.175, 6.1, 12.032], [8.335, 13.481, 7.789], [9.183, 14.649, 13.59], [4.453, 13.567, 6.956], [6.515, 1.185, 1.438], [3.931, 13.219, 1.554], [14.964, 4.902, 11.399], [14.168, 0.234, 8.461], [1.959, 0.506, 0.303], [6.13, 14.892, 8.763], [1.691, 8.319, 11.891], [1.344, 8.295, 4.428], [0.914, 12.674, 5.931], [10.0, 9.908, 7.477], [7.163, 11.652, 11.22], [5.688, 1.736, 13.243], [5.793, 9.444, 1.354], [12.178, 13.451, 7.039], [2.616, 10.73, 14.919], [14.948, 3.731, 8.201], [11.489, 11.169, 15.048], [11.922, 2.649, 12.265], [4.102, 14.581, 12.035], [7.822, 10.991, 0.23], [0.512, 9.429, 0.968], [0.737, 12.185, 13.445], [10.499, 11.8, 5.518], [3.613, 3.202, 3.656], [3.439, 7.294, 2.942], [12.864, 7.609, 1.619], [2.396, 4.988, 1.889], [5.176, 7.988, 9.132], [2.109, 6.868, 6.666], [0.069, 11.334, 3.08], [10.335, 5.801, 7.717], [3.328, 3.585, 7.727], [2.258, 2.845, 14.179], [13.016, 4.928, 15.135], [13.36, 9.347, 6.367], [1.462, 14.575, 7.939], [14.736, 11.459, 9.823], [3.85, 5.228, 12.159], [13.578, 0.489, 14.856], [14.394, 13.314, 1.387], [0.173, 0.504, 11.662], [9.263, 15.245, 4.217], [5.802, 5.196, 0.558], [8.219, 0.846, 11.386], [9.865, 5.264, 3.634], [7.133, 3.85, 9.752], [5.686, 8.507, 13.13], [10.274, 2.471, 1.152], [9.329, 9.425, 2.987], [12.156, 14.208, 2.934], [7.359, 10.797, 7.955], [6.376, 5.848, 6.022], [10.128, 0.122, 9.401], [14.428, 2.84, 2.58], [11.596, 2.124, 5.858], [7.398, 1.969, 6.05], [7.413, 13.137, 3.905], [6.114, 12.526, 13.743], [8.863, 8.003, 10.46]]}}, "run_times": ["melt and quench on a learned NEP in LAMMPS, and an anneal on PET-MAD-S 1.6, 6 runs (100 atoms): 1,069 to 1,105 s each on 4 vCPUs (AMD EPYC).", "r²SCAN+rVV10 relaxation in VASP, 6 runs (100 atoms): 1,199 to 2,163 s each on 16 vCPUs (AMD EPYC, Intel Xeon).", "r²SCAN response to a field in VASP, with no result, 3 runs: 84 to 145 s each on 16 vCPUs (Intel Xeon).", "r²SCAN+rVV10 elastic constants in VASP, 6 runs (100 atoms): 1,219 to 1,689 s each on 16 vCPUs (AMD EPYC, Intel Xeon).", "HSE06 levels in VASP, 4 runs (100 atoms): 248 to 299 s each on 16 vCPUs (AMD EPYC, Intel Xeon).", "r²SCAN optical spectrum in VASP, 4 runs (100 atoms): 468 to 819 s each on 16 vCPUs (AMD EPYC, Intel Xeon).", "r²SCAN response to a field in VASP (100 atoms): 2,135 s on 16 vCPUs (Intel Xeon).", "r²SCAN+rVV10 force constants in VASP (100 atoms): 508 s on 16 vCPUs (Intel Xeon)."]}